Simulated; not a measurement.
{"material": "amorphous SiO₂/largely crystalline HfO₂ with an oxide layer of 75% Mo and 25% La", "family": "dipole layers between amorphous silica and largely crystalline hafnia", "design": {"dopant": "Mo", "codopant": "La", "share": 25}, "added_cations_1e14_per_cm2": {"La": 1.81, "Mo": 5.44}, "method": "Learned potentials made this structure. NEP89 quenched the two films, and PET-MAD relaxed them, and then, with every mass set to 25 u, melted the middle of the stack at 5000 K, held it at 3200 K for 4.5 ps, cooled it to 1400 K in 9 ps and then to 100 K, and relaxed it. r²SCAN at 500 eV (PAW, Γ point, dipole correction) then relaxed it for up to 12 steps, towards 0.12 eV/Å. Atoms tagged 0 stayed where the potentials put them, and those tagged 2 moved as one body. The undoped stacks' and crystalline oxides' values were calculated beforehand in the DFT code, with the same PAW files. A threshold shift is the vacuum step of a blank, which is the same stack with a layer of HfO₂, less this stack's.", "check_against_measurements": "This method missed its check: for six elements, differences between mean shifts were 0.32 V off, where 0.25 was allowed and predicting no change gives 0.44. That supports a large change's direction, and not its size. The other quantities are unchecked. No measured shift was compared for Mo.", "limits": "There is no silicon channel, gate metal or fixed charge, and the layer was put at the interface by hand. The potentials have no explicit long-range electrostatics. PET-MAD's energies favour large dipoles more than r²SCAN's do, so it probably exaggerates differences between layers. The slab's free faces can set its gap. The melt's height is fixed by an assumed volume for each oxide, which the added thickness mostly repeats.", "note": "This is one small glass. Its step scatters from glass to glass by 0.6 to 1.2 V, depending on the layer, so only the mean of many is a prediction. A state's shares are as the DFT code divides it among the atoms, and another division would give other shares.", "zero_of_the_shifts": "The blank only adds HfO₂ to HfO₂, which should shift nothing, yet its vacuum step lies 0.26 ± 0.05 V from that of the stack with no layer, for an unknown cause. So the zero of these shifts is unsure by about that much, and those from the blank were mostly more negative than the measured ones.", "threshold_shift_of_all_cells_V": {"mean": -0.326, "standard_error": 0.084, "cells": 125, "mean_from_the_stack_with_no_layer": -0.053}, "r2SCAN": {"vacuum_step_hafnia_less_silica_eV": -1.446, "slab_gap_eV": 2.953, "highest_filled_state_shares": {"Si": 0.0, "O": 0.95, "Hf": 0.05, "Mo": 0.0, "La": 0.0}, "lowest_empty_state_shares": {"Si": 0.01, "O": 0.38, "Hf": 0.01, "Mo": 0.59, "La": 0.01}, "threshold_shift_V": -0.406, "largest_force_left_eV_per_angstrom": 0.107, "dopants": {"La": {"effective_coordination_number": 5.14, "oxygen_bond_angstrom": 2.409, "share_of_its_oxygens_on_Si": 0.0, "share_of_its_oxygens_on_Hf": 0.67}, "Mo": {"effective_coordination_number": 3.86, "oxygen_bond_angstrom": 1.775, "share_of_its_oxygens_on_Si": 0.17, "share_of_its_oxygens_on_Hf": 0.38}}, "Si_O_Si_bridges": 46, "oxygens_on_one_Si": 4, "O_O_bonds": 0}, "structure_from_the_learned_potentials": {"cell_angstrom": [10.5, 10.5, 31.0], "elements": "Si Si Si O O O O O Si O O O O O O O O O Si O Si O O O Si O O O O O Si O Si O O Si Si O Si Si Si O O O Si O O O Si O O Si O Si Si O O O O O O O O Si O O O Si Si O Si Si Hf O O Hf Hf O Hf O O O O O O Hf O Hf O Hf Hf O O Hf Hf O O O O Hf O O Hf O O O O Hf Hf Hf O Hf O O O O O Hf O O O O O Hf O Hf Hf O Hf O O O Hf O Hf O O O O O Hf O O O Mo O O O Mo O O O O O O O O O Mo Mo Mo O O La La O O Mo O O O O O", "tags": "10100011001001011011010010101011010110001111011001101101000110010101100012212221222112122222121212221112112111221111212111212122111122222121112111111111111111111111111111111", "positions_angstrom": [[4.882, 8.377, 11.488], [5.356, 6.507, 6.111], [5.433, 1.785, 9.468], [4.18, 5.397, 5.95], [1.628, 4.806, 5.879], [1.114, 8.47, 8.045], [4.565, 2.69, 10.518], [4.564, 4.201, 12.734], [8.049, 5.33, 6.323], [6.78, 2.412, 8.776], [10.256, 8.534, 18.605], [6.089, 2.103, 6.259], [2.906, 4.525, 8.174], [2.703, 2.345, 12.553], [0.042, 10.028, 6.247], [0.181, 4.691, 12.169], [4.67, 7.024, 12.407], [6.75, 5.894, 5.518], [2.813, 5.62, 9.376], [5.803, 9.442, 12.315], [1.043, 8.726, 6.453], [5.507, 7.966, 10.042], [2.514, 9.02, 5.894], [9.442, 9.755, 8.579], [0.623, 1.603, 9.744], [4.476, 9.098, 7.797], [3.474, 9.088, 11.056], [7.927, 3.803, 6.832], [1.906, 10.337, 12.63], [8.487, 1.21, 7.028], [0.274, 4.578, 10.569], [10.498, 1.606, 12.903], [0.017, 8.71, 9.203], [1.191, 6.632, 16.831], [3.513, 2.834, 6.238], [1.59, 1.324, 13.189], [9.391, 0.726, 12.064], [0.571, 7.324, 5.793], [4.574, 1.642, 6.611], [4.758, 7.742, 8.631], [4.262, 2.702, 12.14], [9.786, 1.084, 10.532], [5.991, 0.556, 10.364], [5.27, 1.554, 12.722], [0.358, 5.767, 6.232], [0.845, 3.145, 10.11], [1.956, 0.758, 10.185], [5.62, 6.753, 7.694], [9.351, 6.058, 8.758], [1.357, 5.686, 10.079], [9.317, 4.892, 9.892], [4.083, 9.208, 6.217], [3.768, 5.326, 10.643], [0.85, 5.691, 13.271], [9.804, 0.37, 7.451], [9.615, 7.43, 9.525], [4.896, 7.964, 5.492], [0.142, 5.61, 7.852], [4.504, 1.344, 8.215], [7.791, 0.905, 12.314], [2.452, 5.756, 13.029], [0.369, 1.413, 8.155], [4.37, 0.25, 5.793], [3.862, 5.596, 12.237], [9.456, 5.36, 5.496], [0.874, 8.984, 10.536], [3.315, 7.041, 8.798], [2.086, 9.892, 11.086], [6.25, 0.482, 11.967], [8.207, 6.273, 7.644], [3.06, 4.377, 6.551], [7.349, 2.369, 7.24], [1.018, 4.836, 17.793], [9.866, 5.191, 25.452], [6.37, 7.998, 25.507], [7.987, 4.706, 21.386], [1.12, 9.149, 25.076], [9.868, 10.441, 25.453], [8.117, 3.898, 25.081], [4.252, 3.194, 15.947], [1.118, 7.679, 23.686], [1.116, 5.154, 23.494], [2.867, 5.191, 25.447], [1.038, 9.556, 16.076], [6.418, 6.353, 21.74], [2.868, 1.315, 23.977], [4.549, 6.248, 19.826], [8.12, 9.148, 25.08], [6.365, 2.748, 25.508], [6.367, 1.312, 23.983], [1.117, 3.899, 25.075], [8.116, 2.427, 23.694], [6.531, 0.934, 21.788], [2.869, 6.565, 23.977], [8.188, 10.352, 21.418], [4.626, 10.404, 23.495], [5.798, 4.153, 18.169], [2.869, 8.001, 25.503], [4.623, 5.155, 23.496], [4.618, 3.899, 25.078], [10.016, 9.174, 21.432], [2.801, 1.141, 21.894], [9.687, 7.596, 20.312], [8.119, 7.678, 23.691], [1.07, 6.391, 19.732], [3.03, 3.843, 21.114], [8.117, 5.152, 23.497], [1.164, 4.939, 21.315], [9.9, 2.387, 20.127], [1.212, 10.492, 21.36], [4.62, 7.679, 23.689], [9.866, 1.313, 23.98], [6.094, 3.78, 21.307], [9.752, 1.169, 21.833], [9.866, 3.781, 21.643], [2.786, 6.331, 21.814], [8.117, 10.402, 23.498], [6.291, 7.376, 19.84], [6.367, 5.189, 25.454], [6.8, 6.791, 18.028], [8.489, 6.085, 13.893], [7.623, 2.384, 17.164], [1.116, 10.404, 23.493], [4.085, 9.703, 17.855], [9.871, 8.0, 25.504], [2.889, 7.504, 19.847], [4.622, 9.149, 25.078], [1.116, 2.428, 23.686], [7.708, 4.86, 18.078], [7.56, 10.054, 17.036], [0.878, 1.114, 19.79], [8.4, 0.85, 19.554], [6.369, 6.562, 23.981], [4.618, 2.429, 23.688], [9.867, 6.564, 23.979], [6.368, 10.439, 25.456], [2.869, 10.441, 25.446], [3.037, 4.87, 17.925], [2.866, 2.751, 25.501], [2.722, 0.737, 17.567], [4.538, 5.086, 21.448], [0.674, 3.885, 19.512], [9.868, 2.75, 25.505], [9.95, 6.313, 21.846], [4.512, 4.554, 16.92], [7.844, 8.673, 14.084], [9.574, 4.754, 17.122], [4.779, 5.953, 15.904], [0.32, 8.197, 16.914], [1.746, 1.328, 14.796], [8.689, 3.347, 14.421], [5.549, 0.846, 18.543], [8.05, 7.456, 11.651], [4.978, 9.067, 16.343], [4.867, 8.773, 19.512], [8.236, 3.554, 19.616], [7.775, 8.64, 20.408], [0.375, 5.102, 14.722], [1.323, 1.317, 16.595], [8.977, 7.996, 12.935], [7.308, 0.93, 18.019], [0.214, 7.188, 13.123], [9.322, 7.767, 16.142], [6.612, 7.63, 15.794], [4.644, 1.786, 20.813], [9.639, 9.655, 12.395], [10.25, 1.035, 17.188], [8.962, 4.857, 15.084], [8.25, 6.053, 19.838], [2.342, 8.996, 20.895], [7.386, 5.158, 16.064], [1.382, 3.086, 16.811], [2.613, 8.402, 18.115]]}, "structure_after_r2SCAN": {"cell_angstrom": [10.5, 10.5, 31.0], "elements": "Si Si Si O O O O O Si O O O O O O O O O Si O Si O O O Si O O O O O Si O Si O O Si Si O Si Si Si O O O Si O O O Si O O Si O Si Si O O O O O O O O Si O O O Si Si O Si Si Hf O O Hf Hf O Hf O O O O O O Hf O Hf O Hf Hf O O Hf Hf O O O O Hf O O Hf O O O O Hf Hf Hf O Hf O O O O O Hf O O O O O Hf O Hf Hf O Hf O O O Hf O Hf O O O O O Hf O O O Mo O O O Mo O O O O O O O O O Mo Mo Mo O O La La O O Mo O O O O O", "tags": "10100011001001011011010010101011010110001111011001101101000110010101100012212221222112122222121212221112112111221111212111212122111122222121112111111111111111111111111111111", "positions_angstrom": [[4.903, 8.378, 11.486], [5.356, 6.507, 6.111], [5.437, 1.778, 9.468], [4.18, 5.397, 5.95], [1.628, 4.806, 5.879], [1.114, 8.47, 8.045], [4.554, 2.661, 10.524], [4.599, 4.183, 12.718], [8.049, 5.33, 6.323], [6.78, 2.412, 8.776], [10.505, 8.46, 18.806], [6.089, 2.103, 6.259], [2.906, 4.525, 8.174], [2.714, 2.334, 12.593], [0.042, 10.028, 6.247], [0.227, 4.694, 12.195], [4.716, 7.009, 12.372], [6.75, 5.894, 5.518], [2.825, 5.615, 9.376], [5.844, 9.431, 12.306], [1.043, 8.726, 6.453], [5.516, 7.983, 10.032], [2.514, 9.02, 5.894], [9.442, 9.755, 8.579], [0.635, 1.605, 9.75], [4.476, 9.098, 7.797], [3.487, 9.095, 11.089], [7.927, 3.803, 6.832], [1.91, 10.332, 12.658], [8.487, 1.21, 7.028], [0.292, 4.584, 10.587], [10.506, 1.567, 12.951], [0.017, 8.71, 9.203], [1.458, 6.611, 17.025], [3.513, 2.834, 6.238], [1.603, 1.312, 13.243], [9.405, 0.708, 12.079], [0.571, 7.324, 5.793], [4.574, 1.642, 6.611], [4.758, 7.742, 8.631], [4.269, 2.681, 12.147], [9.807, 1.083, 10.552], [6.006, 0.554, 10.363], [5.275, 1.53, 12.726], [0.358, 5.767, 6.232], [0.852, 3.148, 10.121], [1.962, 0.756, 10.202], [5.62, 6.753, 7.694], [9.351, 6.058, 8.758], [1.374, 5.69, 10.085], [9.335, 4.901, 9.907], [4.083, 9.208, 6.217], [3.806, 5.3, 10.616], [0.931, 5.695, 13.279], [9.804, 0.37, 7.451], [9.61, 7.433, 9.526], [4.896, 7.964, 5.492], [0.142, 5.61, 7.852], [4.504, 1.344, 8.215], [7.805, 0.908, 12.319], [2.518, 5.764, 12.996], [0.369, 1.413, 8.155], [4.37, 0.25, 5.793], [3.92, 5.582, 12.204], [9.456, 5.36, 5.496], [0.884, 8.982, 10.536], [3.315, 7.041, 8.798], [2.09, 9.89, 11.106], [6.268, 0.476, 11.966], [8.207, 6.273, 7.644], [3.06, 4.377, 6.551], [7.349, 2.369, 7.24], [1.3, 4.835, 18.044], [10.169, 5.138, 25.716], [6.672, 7.945, 25.771], [8.287, 4.682, 21.643], [1.422, 9.096, 25.34], [10.171, 10.388, 25.717], [8.419, 3.846, 25.345], [4.491, 3.244, 16.144], [1.421, 7.626, 23.95], [1.419, 5.102, 23.758], [3.169, 5.139, 25.712], [1.335, 9.534, 16.277], [6.714, 6.321, 22.004], [3.171, 1.263, 24.242], [4.848, 6.222, 20.083], [8.422, 9.095, 25.345], [6.667, 2.696, 25.772], [6.67, 1.259, 24.247], [1.42, 3.846, 25.34], [8.418, 2.375, 23.958], [6.836, 0.9, 22.064], [3.171, 6.513, 24.242], [8.492, 10.323, 21.683], [4.929, 10.352, 23.759], [6.086, 4.173, 18.363], [3.171, 7.949, 25.767], [4.926, 5.103, 23.76], [4.921, 3.846, 25.342], [10.308, 9.147, 21.661], [3.099, 1.089, 22.157], [9.975, 7.565, 20.553], [8.421, 7.626, 23.956], [1.372, 6.35, 19.96], [3.336, 3.818, 21.384], [8.42, 5.099, 23.762], [1.468, 4.906, 21.568], [10.209, 2.361, 20.382], [1.502, 10.449, 21.623], [4.923, 7.627, 23.954], [10.168, 1.26, 24.245], [6.389, 3.758, 21.562], [10.05, 1.141, 22.094], [10.176, 3.748, 21.901], [3.082, 6.3, 22.07], [8.42, 10.35, 23.762], [6.572, 7.367, 20.096], [6.67, 5.136, 25.719], [7.117, 6.791, 18.302], [8.662, 6.102, 14.086], [7.923, 2.386, 17.448], [1.419, 10.352, 23.758], [4.342, 9.711, 18.079], [10.174, 7.948, 25.768], [3.185, 7.478, 20.06], [4.924, 9.096, 25.343], [1.418, 2.375, 23.951], [8.018, 4.843, 18.322], [7.851, 10.069, 17.286], [1.17, 1.071, 20.054], [8.687, 0.826, 19.81], [6.672, 6.51, 24.246], [4.921, 2.377, 23.952], [10.17, 6.511, 24.244], [6.671, 10.386, 25.721], [3.172, 10.389, 25.71], [3.32, 4.908, 18.15], [3.168, 2.699, 25.766], [3.006, 0.741, 17.636], [4.837, 5.07, 21.714], [0.991, 3.847, 19.758], [10.171, 2.698, 25.769], [10.259, 6.289, 22.095], [4.79, 4.586, 17.131], [7.943, 8.636, 14.182], [9.87, 4.764, 17.334], [5.099, 5.982, 16.129], [0.602, 8.184, 17.109], [1.776, 1.338, 14.862], [8.904, 3.375, 14.65], [5.822, 0.829, 18.8], [8.097, 7.339, 11.758], [5.257, 9.055, 16.608], [5.142, 8.754, 19.733], [8.54, 3.533, 19.871], [8.056, 8.61, 20.697], [0.567, 5.151, 14.775], [1.586, 1.348, 16.71], [9.041, 7.962, 12.992], [7.587, 0.927, 18.288], [0.286, 7.191, 13.12], [9.611, 7.786, 16.297], [6.941, 7.663, 16.072], [4.944, 1.753, 21.105], [9.626, 9.624, 12.371], [10.564, 1.038, 17.4], [9.199, 4.895, 15.276], [8.548, 6.025, 20.1], [2.613, 8.949, 21.127], [7.672, 5.194, 16.323], [1.66, 3.11, 16.991], [2.878, 8.398, 18.349]]}, "run_times": ["melt and quench of 2 cells with the learned potential PET-MAD, 64 runs (173 atoms): 2,351 to 5,609 s each on 4 vCPUs (AMD EPYC, Intel Xeon).", "r²SCAN relaxation, 127 runs (173 atoms): 161 to 933 s each on 16 vCPUs (AMD EPYC, Intel Xeon).", "HSE06 single point, 4 runs (173 atoms): 524 to 1,061 s each on 16 vCPUs (AMD EPYC, Intel Xeon)."]}